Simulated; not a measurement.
{"formula": "K6GaBi3", "space_group": "P2_1/m", "property": "orbital make-up of the electronic states", "method": {"name": "r²SCAN+rVV10, with Löwdin's projections of the states", "program": "our DFT code", "known_error": "In our tests on 61 crystals, our DFT code and VASP agreed within 0.05 eV on a centre and 1 point on a share nine times in ten, but another choice of orbitals often changes a share by 10 to 60% of itself, and typically moves a centre by 0.1 eV, or by 0.3 for an early metal's d and 0.7 for a metal's p."}, "notes": ["Our DFT code projects the states on free atoms' orbitals, made orthogonal by Löwdin's method, and our own script averages over energy, so counts and shares are approximate.", "A shell's centre is the mean energy of the middle 80% of its filled states, over all its element's atoms, and its marks are the means around their 10% and 90% points. Its count includes its share of the bonds, so a formally empty shell has one too.", "Energies are from the valence-band top, and states are counted down to −17 eV. A shell may have gaps between its marks, so its centre is a mean and needn't be a level. Weight in a distant band can pull a mark far out, and the centre too.", "The shares of the highest filled and the lowest empty state are means over any states that are degenerate with them. Those within 0.3 eV can differ, since a flatter band nearby can outweigh that state.", "These states are calculated without spin–orbit coupling, which would split Bi 6p, and could mix or swap the make-up of the band edges.", "The remaining notes are on the crystal's structure and ground state.", "The ground state's two gaps alone don't show whether spin–orbit coupling has inverted the bands.", "Without spin–orbit coupling, the gap in r²SCAN+rVV10 of a compound of Pb, Bi or Po can be far wider than the real one, as it is in PbTe and Bi₂Te₃.", "With spin–orbit coupling a gap in r²SCAN+rVV10 is usually too narrow, unless the bands are inverted, so it needn't be nearer the real one than the gap without."], "caution": "Some of these results are doubtful; see the notes after them.", "structure": {"cell": {"a": 10.493, "b": 6.024, "c": 12.209, "beta": 100.71}, "sites": [["K", "2e", 0.044, 0.25, 0.0812], ["K", "2e", 0.0549, 0.25, 0.4526], ["K", "2e", 0.3649, 0.25, 0.9792], ["K", "2e", 0.3741, 0.25, 0.3251], ["K", "2e", 0.4142, 0.25, 0.6303], ["K", "2e", 0.7463, 0.25, 0.2158], ["Ga", "2e", 0.8188, 0.25, 0.7191], ["Bi", "2e", 0.0759, 0.25, 0.7765], ["Bi", "2e", 0.6663, 0.25, 0.8783], ["Bi", "2e", 0.7122, 0.25, 0.5022]], "relaxed_in": "r²SCAN+rVV10", "starting_structure": "a guess, made by putting other elements into another crystal's structure, and relaxing or resizing it with learned potentials"}, "values": {"filled_shells": {"K 3p": {"electrons_per_atom": 6.0, "centre_eV": -15.15, "lower_mark_eV": -15.4, "upper_mark_eV": -14.9}, "Ga 4s": {"electrons_per_atom": 1.2, "centre_eV": -6.08, "lower_mark_eV": -10.4, "upper_mark_eV": -5.2}, "Ga 4p": {"electrons_per_atom": 2.1, "centre_eV": null, "lower_mark_eV": null, "upper_mark_eV": -1.2}, "Bi 6s": {"electrons_per_atom": 1.7, "centre_eV": -9.95, "lower_mark_eV": -10.4, "upper_mark_eV": -8.0}, "Bi 6p": {"electrons_per_atom": 4.3, "centre_eV": -1.08, "lower_mark_eV": -3.0, "upper_mark_eV": -0.3}}, "shares_within_0.3_eV_of_the_valence_band_top_percent": {"Bi 6p": 91, "the rest": 8}, "shares_within_0.3_eV_of_the_conduction_band_bottom_percent": {"Bi 6p": 25, "Bi 6s": 15, "Ga 4s": 8, "Ga 4p": 3, "the rest": 49}, "shares_of_the_highest_filled_state_percent": {"Bi 6p": 83, "Ga 4s": 1, "Bi 6s": 1, "the rest": 14}, "shares_of_the_lowest_empty_state_percent": {"Bi 6p": 20, "Bi 6s": 18, "Ga 4s": 7, "the rest": 55}}, "ground_state": {"method": "r²SCAN+rVV10", "program": "our DFT code", "energy_above_hull_meV_per_atom": 0, "magnetic_order": "none"}, "notes_on_the_results": {"notes": ["Part of Ga 4p lies far down, among the s bands, which pull its lower mark down to −9.8 eV, and can pull its centre too, which comes out at −3.13 eV, so neither is given as a value.", "The highest energy at which K 3p holds most of the states is −14.88 eV, and the next band begins 4.40 eV above that.", "The rest of the states lies in shells that aren't named, such as most elements' outer s, or in no orbital, as between the atoms. At the conduction-band bottom it is so large that the named shells are a poor description. Most metals' empty p shells aren't projected on, so their neighbours' counts and shares take in part of that weight."]}, "run_times": {"this_property": ["Our DFT code, r²SCAN+rVV10 single point with density of states (20 atoms, 45 k-points, 270-point k-mesh for the density of states): 2.0 min on 16 vCPUs (Intel Xeon)."]}}